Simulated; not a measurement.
{"formula": "LaPd6In", "space_group": "P4/mmm", "property": "Bader charges", "method": {"name": "r²SCAN, with Bader's analysis of the density", "program": "our DFT code", "known_error": "In our tests on over 100 crystals, our DFT code's and VASP's mean charges of an element differed by 0.01 e in the median, and by about 0.3 e at most, in perchlorates, where our DFT code's match a calculation with all the electrons."}, "notes": ["Sites are numbered by element in the order of the structure's list, and are given only where an element's atoms differ by 0.05 e or more.", "A Bader charge is not an oxidation state: in a salt it's usually smaller, and in an alloy it also counts how the atoms share the space.", "Our own script averages the atoms' charges, and gives any maximum of the density on a bond between two like atoms of a non-metal or metalloid to those atoms.", "Electrons between the atoms, as in an electride, count as an atom's unless the density has a maximum there."], "structure": {"cell": {"a": 4.143, "c": 8.068}, "sites": [["La", "1a", 0, 0, 0], ["Pd", "1c", 0.5, 0.5, 0], ["Pd", "1d", 0.5, 0.5, 0.5], ["Pd", "4i", 0, 0.5, 0.2656], ["In", "1b", 0, 0, 0.5]], "relaxed_in": "r²SCAN", "starting_structure": "a calculated one from the Alexandria database"}, "values": {"mean_charges_e": {"La": 1.46, "Pd": -0.38, "In": 0.84}, "charges_of_unlike_sites_e": {"Pd1": -0.5, "Pd2": -0.25, "Pd3": -0.39}, "mean_basin_volumes_Å3": {"La": 18.0, "Pd": 17.6, "In": 14.9}}, "ground_state": {"method": "r²SCAN", "program": "our DFT code", "energy_above_hull_meV_per_atom": 19, "magnetic_order": "none"}, "run_times": {"this_property": ["Our DFT code, r²SCAN single point with Bader charges (8 atoms, 648 k-points): 21 s on 4 vCPUs (AMD EPYC)."]}}